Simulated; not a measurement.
{"formula": "Mg2CuAuBi2", "space_group": "Pm", "property": "Bader charges", "method": {"name": "r²SCAN, with Bader's analysis of the density", "program": "our DFT code", "known_error": "In our tests on over 100 crystals, our DFT code's and VASP's mean charges of an element differed by 0.01 e in the median, and by about 0.3 e at most, in perchlorates, where our DFT code's match a calculation with all the electrons."}, "notes": ["Sites are numbered by element in the order of the structure's list, and are given only where an element's atoms differ by 0.05 e or more.", "A Bader charge is not an oxidation state: in a salt it's usually smaller, and in an alloy it also counts how the atoms share the space.", "Our own script averages the atoms' charges, and gives any maximum of the density on a bond between two like atoms of a non-metal or metalloid to those atoms.", "Electrons between the atoms, as in an electride, count as an atom's unless the density has a maximum there.", "The values leave out spin–orbit coupling."], "values": {"mean_charges_e": {"Mg": 1.59, "Cu": -0.7, "Au": -1.5, "Bi": -0.49}, "charges_of_unlike_sites_e": {"Cu1": -0.7, "Cu2": -0.68, "Cu3": -0.69, "Cu4": -0.75, "Au1": -1.44, "Au2": -1.52, "Au3": -1.53, "Au4": -1.5, "Bi1": -0.51, "Bi2": -0.67, "Bi3": -0.32, "Bi4": -0.48, "Bi5": -0.15, "Bi6": -0.46, "Bi7": -0.65, "Bi8": -0.66}, "mean_basin_volumes_Å3": {"Mg": 7.2, "Cu": 21.2, "Au": 32.1, "Bi": 35.2}}, "structure": {"cell": {"a": 7.974, "b": 4.605, "c": 15.277, "beta": 100.15}, "sites": [["Mg", "1a", 0, 0, 0], ["Mg", "1a", 0.2476, 0, 0.7441], ["Mg", "1a", 0.4954, 0, 0.4904], ["Mg", "1a", 0.7468, 0, 0.2452], ["Mg", "1b", 0.0084, 0.5, 0.4966], ["Mg", "1b", 0.2562, 0.5, 0.2491], ["Mg", "1b", 0.5072, 0.5, 0.0011], ["Mg", "1b", 0.7598, 0.5, 0.7472], ["Cu", "1a", 0.0635, 0, 0.1853], ["Cu", "1a", 0.5658, 0, 0.6819], ["Cu", "1a", 0.8127, 0, 0.4321], ["Cu", "1b", 0.5657, 0.5, 0.1867], ["Au", "1a", 0.3191, 0, 0.9383], ["Au", "1b", 0.065, 0.5, 0.6814], ["Au", "1b", 0.317, 0.5, 0.433], ["Au", "1b", 0.8137, 0.5, 0.9371], ["Bi", "1a", 0.1099, 0, 0.3668], ["Bi", "1a", 0.3783, 0, 0.1315], ["Bi", "1a", 0.6238, 0, 0.8625], ["Bi", "1a", 0.8592, 0, 0.6133], ["Bi", "1b", 0.1285, 0.5, 0.8725], ["Bi", "1b", 0.3954, 0.5, 0.6262], ["Bi", "1b", 0.643, 0.5, 0.3698], ["Bi", "1b", 0.8806, 0.5, 0.1309]], "relaxed_in": "r²SCAN", "starting_structure": "a calculated one from the Open Quantum Materials Database"}, "ground_state": {"method": "r²SCAN", "program": "our DFT code", "energy_above_hull_meV_per_atom": 45, "magnetic_order": "none"}, "run_times": {"this_property": ["Our DFT code, r²SCAN single point with Bader charges (24 atoms, 180 k-points): 2.4 min on 16 vCPUs (Intel Xeon)."]}}